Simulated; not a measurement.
{"formula": "FeRh6Al", "space_group": "C2/m", "property": "magnetic moments under pressure", "method": {"name": "r²SCAN, from cells of slightly less and more volume with the shape and atoms relaxed, at 0 K", "program": "dft", "known_error": "In our tests of r²SCAN on three strongly magnetic metals, the net moment's fall with pressure was within 12% of the measured one in two of them, but three times too small in YFe₂, and in 29 crystals whose d ln m/d ln V was 1 or more, another meta-GGA found no magnetic order in half, and typically differed by a factor of two in the rest."}, "notes": ["The remaining notes are on the crystal's structure and ground state.", "r²SCAN puts the magnetic metals Cr, Fe and Co too low in energy beside many of their compounds, so one that has been made can seem unstable, most of all where that element is among its competing phases.", "r²SCAN can give a metal moments that are too large, or that the real one lacks, and can choose the wrong order."], "structure": {"cell": {"a": 8.404, "b": 3.809, "c": 7.61, "beta": 116.99}, "sites": [["Fe", "2a", 0, 0, 0], ["Rh", "4i", 0.2488, 0, 0.8749], ["Rh", "4i", 0.2504, 0, 0.3744], ["Rh", "4i", 0.4991, 0, 0.7526], ["Al", "2c", 0, 0, 0.5]], "relaxed_in": "r²SCAN", "starting_structure": "a calculated one from the Alexandria database"}, "values": {"log_moment_slope_with_log_volume": 0.84, "hydrostatic_bulk_modulus_GPa": 241}, "ground_state": {"method": "r²SCAN", "program": "dft", "energy_above_hull_meV_per_atom": 60, "magnetic_order": "antiferromagnetic"}, "notes_on_the_results": {"notes": ["With 2% less and more volume (steps of 0.02 in ln V), and the shape and atoms relaxed, in the same magnetic order, the pressure changes by +5.06 and −4.59 GPa, which is a bulk modulus of 241 GPa. Each 1% of volume changes a by 0.33%, b by 0.34% and c by 0.33%, and the angles too.", "The integral of the spin density's size, which is 0.58 μB per atom, changes by −1.65% when squeezed and by +1.70% when stretched, so d ln m/d ln V is 0.84."]}, "run_times": {"this_property": ["r²SCAN relaxation in a fixed cell, 9 runs (16 atoms, 432 k-points, spin-polarised): from 19 s (1 step) to 2.0 min (4 steps) on 16 vCPUs, summing to 8.1 min."]}}